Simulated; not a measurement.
{"series": "recombinative desorption, as the reaction changes (crystal: Si; face: (001)-2×1; cover of the other sites: none; site: the two atoms of one dimer; a guest atom: with one C atom just under the site)", "what_changes": "the reaction", "about": "These values are gathered from the members' own records, and the series may have further members that aren't given here. A pair of members is compared in the methods that have both. The methods disagree on it if two put it in opposite orders, each by more than any stated margin, and it's otherwise too close to tell if one is within that margin. Signs are counted likewise. A percentage is null where the mean size is within the margin. Agreement between methods doesn't show that they're right.", "quantities": [{"quantity": "the largest rise on the whole way from the reactants to the products, any desorption included, in eV", "methods_and_checks": ["Plane-wave PAW DFT on slabs in the DFT code, with no zero-point terms. A learned potential proposed the structures, r²SCAN+rVV10 converged them, and any other method is a single point on those. This sort of step missed our check against measurements. Against 6 measured barriers to the desorption of H₂ from Si, Ge and diamond, and of HCl and HBr from Ge, with zero-point terms added and the lowest of our mechanisms for each, r²SCAN+rVV10 was off by 0.33 eV on average (15% of their mean size), and too high in 4. On the same structures the error was 0.34 eV (15%) in HSE06-D3(BJ), 0.43 eV (19%) in rev-vdW-DF2, 0.49 eV (21%) in RPBE. Of 8 differences over 0.3 eV between those cases, r²SCAN+rVV10 had the right sign in 8, and was off by 0.63 eV (39%) on average. Most of the references rest on desorption peaks with an assumed prefactor, and are uncertain by about 15%. The largest misses, on diamond, are each for one mechanism. RPBE has no dispersion term, so can put a state that dispersion binds, as it does a large adsorbed molecule, far too high. The methods' agreement is therefore also counted without it."], "members": [{"member": "Cl* + H* → HCl(g), at the two atoms of one dimer (Si–Cl and Si–H)", "note": "No saddle was found.", "r²SCAN+rVV10": 3.12, "HSE06-D3(BJ)": 3.11, "rev-vdW-DF2": 2.86, "RPBE": 2.47}, {"member": "H* + H* → H₂(g), at the two atoms of one dimer (Si–H and Si–H)", "note": "Its own record lists a doubt.", "r²SCAN+rVV10": 2.62, "HSE06-D3(BJ)": 2.6, "rev-vdW-DF2": 2.47, "RPBE": 2.5}], "agreement": {"margin": 0.03, "all methods but RPBE": {"on_each_member's_sign": {"agree": 2, "disagree": 0}, "on_each_pair's_order": {"agree": 1, "disagree": 0}}, "all methods": {"on_each_member's_sign": {"agree": 2, "disagree": 0}, "on_each_pair's_order": {"agree": 0, "disagree": 0, "too_close_to_tell": 1}}, "HSE06-D3(BJ) against r²SCAN+rVV10": {"on_each_member's_sign": {"agree": 2, "disagree": 0}, "on_each_pair's_order": {"agree": 1, "disagree": 0}, "mean_difference": -0.015, "mean_absolute_difference_as_percent_of_the_mean_size": 0.5, "mean_absolute_difference_in_changes_between_members_as_percent_of_their_mean_size": 2.0}, "rev-vdW-DF2 against r²SCAN+rVV10": {"on_each_member's_sign": {"agree": 2, "disagree": 0}, "on_each_pair's_order": {"agree": 1, "disagree": 0}, "mean_difference": -0.205, "mean_absolute_difference_as_percent_of_the_mean_size": 7.1, "mean_absolute_difference_in_changes_between_members_as_percent_of_their_mean_size": 22.0}, "RPBE against r²SCAN+rVV10": {"on_each_member's_sign": {"agree": 2, "disagree": 0}, "on_each_pair's_order": {"agree": 0, "disagree": 0, "too_close_to_tell": 1}, "mean_difference": -0.385, "mean_absolute_difference_as_percent_of_the_mean_size": 13.4, "mean_absolute_difference_in_changes_between_members_as_percent_of_their_mean_size": 106.0}}}, {"quantity": "the reaction energy, in eV", "methods_and_checks": ["Plane-wave PAW DFT on slabs in the DFT code, with no zero-point terms. A learned potential proposed the structures, r²SCAN+rVV10 converged them, and any other method is a single point on those. This sort of step missed our check against measurements. Against 6 measured barriers to the desorption of H₂ from Si, Ge and diamond, and of HCl and HBr from Ge, with zero-point terms added and the lowest of our mechanisms for each, r²SCAN+rVV10 was off by 0.33 eV on average (15% of their mean size), and too high in 4. On the same structures the error was 0.34 eV (15%) in HSE06-D3(BJ), 0.43 eV (19%) in rev-vdW-DF2, 0.49 eV (21%) in RPBE. Of 8 differences over 0.3 eV between those cases, r²SCAN+rVV10 had the right sign in 8, and was off by 0.63 eV (39%) on average. Most of the references rest on desorption peaks with an assumed prefactor, and are uncertain by about 15%. The largest misses, on diamond, are each for one mechanism. RPBE has no dispersion term, so can put a state that dispersion binds, as it does a large adsorbed molecule, far too high. The methods' agreement is therefore also counted without it."], "members": [{"member": "Cl* + H* → HCl(g), at the two atoms of one dimer (Si–Cl and Si–H)", "r²SCAN+rVV10": 3.12, "HSE06-D3(BJ)": 3.11, "rev-vdW-DF2": 2.86, "RPBE": 2.47}, {"member": "H* + H* → H₂(g), at the two atoms of one dimer (Si–H and Si–H)", "note": "Its own record lists a doubt.", "r²SCAN+rVV10": 2.25, "HSE06-D3(BJ)": 2.28, "rev-vdW-DF2": 1.99, "RPBE": 1.86}], "agreement": {"margin": 0.03, "all methods but RPBE": {"on_each_member's_sign": {"agree": 2, "disagree": 0}, "on_each_pair's_order": {"agree": 1, "disagree": 0}}, "all methods": {"on_each_member's_sign": {"agree": 2, "disagree": 0}, "on_each_pair's_order": {"agree": 1, "disagree": 0}}, "HSE06-D3(BJ) against r²SCAN+rVV10": {"on_each_member's_sign": {"agree": 2, "disagree": 0}, "on_each_pair's_order": {"agree": 1, "disagree": 0}, "mean_difference": 0.01, "mean_absolute_difference_as_percent_of_the_mean_size": 0.7, "mean_absolute_difference_in_changes_between_members_as_percent_of_their_mean_size": 4.6}, "rev-vdW-DF2 against r²SCAN+rVV10": {"on_each_member's_sign": {"agree": 2, "disagree": 0}, "on_each_pair's_order": {"agree": 1, "disagree": 0}, "mean_difference": -0.26, "mean_absolute_difference_as_percent_of_the_mean_size": 9.7, "mean_absolute_difference_in_changes_between_members_as_percent_of_their_mean_size": 0.0}, "RPBE against r²SCAN+rVV10": {"on_each_member's_sign": {"agree": 2, "disagree": 0}, "on_each_pair's_order": {"agree": 1, "disagree": 0}, "mean_difference": -0.52, "mean_absolute_difference_as_percent_of_the_mean_size": 19.4, "mean_absolute_difference_in_changes_between_members_as_percent_of_their_mean_size": 29.9}}}]}